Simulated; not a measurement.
{"material": "VIr on α-Ga₂O₃(11-20)", "family": "contacts to zinc oxide and gallium oxide", "design": {"semiconductor": "alpha-Ga2O3", "face": "(11-20)", "contact": "VIr"}, "name": "VIr on α-Ga₂O₃(11-20)", "semiconductor": "alpha-Ga2O3", "semiconductor_face": "(11-20)", "contact": "VIr", "contact_structure": "relaxed from COD 2310206", "contact_space_group": "Cmmm", "spin": "none, so any magnetic order is left out", "terminating_element": null, "segregated_element": null, "method": "Periodic cells of alternating semiconductor and contact, each with two interfaces and its own orientation of the contact, which takes the strain. The learned potential PET-MAD chose each cell's endings and arrangement. Our DFT code then relaxed all but the semiconductor's middle in r²SCAN (PAW, 480 eV). A barrier joins r²SCAN's Fermi level to the bulk's HSE06 band edges through the electrostatic potential in that middle, with spin–orbit coupling in the valence edge. It and the interface energy are means of the cell's two interfaces. The interface energy is against the bulk semiconductor and the strained contact, whose strain energy is the learned potential's, at the chemical potentials given, which are in the middle of any range that is left free, and against the pure element for any added atoms. That with no reservoir has each cell at the potentials that favour it least, of those that the two crystals allow. A relaxation has settled once its forces are under 0.12 eV/Å and the next step promises under 0.03 eV, or once they are under 0.35 eV/Å and two steps have gained under 0.03 eV.", "check_against_measurements": {"summary": "This method failed its comparison with measurements on such contacts. Against published electron barriers of 28 contacts on ZnO and β-Ga₂O₃, it was 0.57 eV off (root mean square), and 0.28 eV too low on average. The difference between two contacts was 0.75 eV off, which is worse than the 0.25 eV of predicting none, as it makes barriers vary with the metal far more than measured ones do. Compounds and interface energies are unchecked. That comparison came before the search was made to favour stoichiometric faces, and a rerun of most of its cases was still worse than predicting none. The calculated gaps of ZnO and β-Ga₂O₃ are only 2.50 and 4.19 eV, against a measured 3.35 (as quoted in Allen's thesis, University of Canterbury, 2008) and 4.88 (as quoted by Mock et al., Physical Review B 96, 245205, 2017), so hole barriers are probably too low. So these values are this method's, and aren't known to be a real contact's.", "properties": {}}, "notes": ["every interface is clean and at 0 K; the search lets the outer 3 to 4 Å of each crystal mix, which for a reactive metal can take up most or all of the contact, as that may be only 11 Å thick", "the search is short and can miss the lowest arrangement, and the barriers have no image lowering or band bending", "the k-mesh is shifted to leave out the zone's centre, so states at a band's very edge aren't sampled; a negative barrier means that the Fermi level lies in the band, and its size is rough", "VASP supplied the band edges' small steps from the k-mesh to the true extrema, and the spin–orbit shift", "in choosing the cells, any more or less O than a stoichiometric face has was priced at whichever end of the semiconductor's range of chemical potentials favours it least"], "caution": "Some of these results are doubtful; see the notes after them.", "electron_barrier_eV": 0.88, "hole_barrier_eV": 3.75, "hse06_band_gap_eV": 4.62, "interface_energy_J_per_m2": -0.75, "interface_energy_with_no_reservoir_J_per_m2": 1.39, "values_are": "means over the cells", "cells_without_a_result": 0, "barrier_standard_error_eV": 0.27, "barrier_standard_error_is": "from the 0.27 eV by which such a contact's cells usually scatter", "chemical_potentials_against_the_elements_eV": {"Ga": -2.59, "O": -1.72, "V": -0.61, "Ir": -0.61}, "cells": [{"contact_face": "(110)", "contact_strains_percent": [2.4, 1.3], "area_angstrom2": 38.7, "formula": "Ga32Ir18O54V18", "electron_barrier_eV": 0.88, "hole_barrier_eV": 3.75, "interface_energy_J_per_m2": -0.75, "k_mesh": [6, 4, 1], "largest_force_eV_per_angstrom": 0.082, "relaxation_settled": true, "thickest_mixed_layer_angstrom": 0.0, "contact_atoms": 36, "contact_atoms_over_3.6_angstrom_from_the_semiconductors": 18, "structure_from_the_learned_potential": {"lattice_angstrom": [[5.325, 0.0, 0.0], [0.659, 7.264, 0.0], [-1.944, -2.938, 34.338]], "species": ["V", "V", "V", "Ir", "Ir", "Ir", "Ir", "Ir", "Ir", "V", "V", "V", "O", "O", "O", "O", "O", "O", "Ga", "Ga", "Ga", "Ga", "O", "O", "O", "O", "O", "O", "Ga", "Ga", "Ga", "Ga", "O", "O", "O", "O", "O", "O", "Ga", "Ga", "Ga", "Ga", "O", "O", "O", "O", "O", "O", "Ga", "Ga", "Ga", "Ga", "O", "O", "O", "O", "O", "O", "Ga", "Ga", "Ga", "Ga", "O", "O", "O", "O", "O", "O", "Ga", "Ga", "Ga", "Ga", "O", "O", "O", "O", "O", "O", "Ga", "Ga", "Ga", "Ga", "O", "O", "O", "O", "O", "O", "Ga", "Ga", "Ga", "Ga", "O", "O", "O", "O", "O", "O", "V", "V", "V", "Ir", "Ir", "Ir", "Ir", "Ir", "Ir", "V", "V", "V", "V", "V", "V", "Ir", "Ir", "Ir", "Ir", "Ir", "Ir", "V", "V", "V"], "cartesian_positions_angstrom": [[5.48, 3.507, -14.127], [3.927, 5.937, -14.124], [1.713, 1.089, -14.113], [4.382, 1.096, -13.75], [1.264, 5.927, -13.746], [2.808, 3.506, -13.737], [4.796, 4.787, -12.094], [3.269, 7.202, -12.081], [1.012, 2.366, -12.073], [5.822, 7.131, -11.434], [2.026, 4.704, -11.411], [3.575, 2.338, -11.394], [2.14, 6.458, -10.517], [5.223, 1.623, -10.48], [3.696, 4.132, -10.46], [2.792, 1.786, -9.673], [1.151, 4.273, -9.555], [5.145, 6.583, -9.521], [4.624, 4.692, -8.84], [1.391, 2.578, -8.709], [4.24, 1.051, -8.701], [1.652, 6.213, -8.67], [4.799, 2.906, -8.034], [0.867, 0.747, -7.995], [3.178, 5.452, -7.827], [0.508, 5.43, -7.239], [2.148, 2.929, -6.994], [3.529, 0.701, -6.984], [4.358, 6.196, -6.24], [4.037, 2.591, -6.246], [1.971, 4.676, -6.216], [1.645, 1.053, -6.22], [3.879, 4.354, -5.507], [2.446, 6.536, -5.509], [5.494, 1.82, -5.279], [2.83, 1.819, -4.735], [1.201, 4.34, -4.508], [5.116, 6.552, -4.517], [1.357, 2.582, -3.738], [4.298, 1.05, -3.738], [4.627, 4.682, -3.738], [1.687, 6.214, -3.738], [0.873, 0.713, -2.982], [4.781, 2.919, -2.982], [3.157, 5.448, -2.76], [5.819, 5.448, -2.225], [3.536, 0.713, -2.003], [2.119, 2.919, -2.003], [4.349, 6.214, -1.246], [1.965, 4.682, -1.246], [1.635, 1.05, -1.246], [4.019, 2.582, -1.246], [3.865, 4.345, -0.489], [2.449, 6.551, -0.489], [5.49, 1.816, -0.267], [2.827, 1.816, 0.267], [1.203, 4.345, 0.489], [5.111, 6.551, 0.489], [1.357, 2.582, 1.246], [4.298, 1.05, 1.246], [4.627, 4.682, 1.246], [1.687, 6.214, 1.246], [0.873, 0.713, 2.003], [4.781, 2.919, 2.003], [3.157, 5.448, 2.225], [0.494, 5.448, 2.76], [3.536, 0.713, 2.982], [2.119, 2.919, 2.982], [4.349, 6.214, 3.738], [1.965, 4.682, 3.738], [1.635, 1.05, 3.738], [4.019, 2.582, 3.738], [3.86, 4.344, 4.517], [2.451, 6.555, 4.509], [5.487, 1.812, 4.736], [2.824, 1.811, 5.278], [1.207, 4.36, 5.509], [5.098, 6.542, 5.507], [1.347, 2.579, 6.22], [1.68, 6.222, 6.217], [4.28, 1.042, 6.247], [4.618, 4.7, 6.239], [4.789, 2.93, 6.984], [0.844, 0.704, 6.995], [3.144, 5.465, 7.24], [5.799, 5.443, 7.825], [2.124, 2.886, 7.996], [3.518, 0.724, 8.033], [1.999, 4.684, 8.671], [4.077, 2.581, 8.701], [1.601, 1.053, 8.709], [4.352, 6.203, 8.838], [3.83, 4.312, 9.522], [2.499, 6.621, 9.555], [0.199, 1.845, 9.672], [5.278, 6.762, 10.458], [3.093, 2.007, 10.478], [1.512, 4.436, 10.517], [4.74, 1.294, 11.392], [1.623, 6.196, 11.409], [3.153, 3.768, 11.432], [1.981, 1.262, 12.076], [0.386, 3.692, 12.086], [4.184, 6.106, 12.098], [0.191, 0.119, 13.742], [2.395, 4.964, 13.752], [3.942, 2.531, 13.754], [1.286, 2.538, 14.123], [5.056, 4.954, 14.134], [2.844, 0.12, 14.137], [4.169, 0.971, 15.894], [1.054, 5.816, 15.894], [2.61, 3.393, 15.892], [1.47, 0.951, 16.257], [3.683, 5.793, 16.257], [5.242, 3.371, 16.256], [5.572, 7.004, 18.09], [1.8, 4.584, 18.091], [3.359, 2.162, 18.089], [0.663, 2.139, 18.451], [2.873, 6.984, 18.45], [4.432, 4.563, 18.453]]}, "structure_relaxed_in_r2scan": {"lattice_angstrom": [[5.325, 0.0, 0.0], [0.659, 7.264, 0.0], [-1.966, -2.964, 34.25]], "species": ["V", "V", "V", "Ir", "Ir", "Ir", "Ir", "Ir", "Ir", "V", "V", "V", "O", "O", "O", "O", "O", "O", "Ga", "Ga", "Ga", "Ga", "O", "O", "O", "O", "O", "O", "Ga", "Ga", "Ga", "Ga", "O", "O", "O", "O", "O", "O", "Ga", "Ga", "Ga", "Ga", "O", "O", "O", "O", "O", "O", "Ga", "Ga", "Ga", "Ga", "O", "O", "O", "O", "O", "O", "Ga", "Ga", "Ga", "Ga", "O", "O", "O", "O", "O", "O", "Ga", "Ga", "Ga", "Ga", "O", "O", "O", "O", "O", "O", "Ga", "Ga", "Ga", "Ga", "O", "O", "O", "O", "O", "O", "Ga", "Ga", "Ga", "Ga", "O", "O", "O", "O", "O", "O", "V", "V", "V", "Ir", "Ir", "Ir", "Ir", "Ir", "Ir", "V", "V", "V", "V", "V", "V", "Ir", "Ir", "Ir", "Ir", "Ir", "Ir", "V", "V", "V"], "cartesian_positions_angstrom": [[5.496, 3.52, -14.106], [3.942, 5.955, -14.107], [1.731, 1.104, -14.095], [4.406, 1.116, -13.715], [1.294, 5.953, -13.715], [2.839, 3.532, -13.701], [4.829, 4.816, -12.08], [3.306, 7.233, -12.054], [1.055, 2.386, -12.053], [5.819, 7.143, -11.436], [2.017, 4.711, -11.418], [3.586, 2.333, -11.395], [2.117, 6.451, -10.522], [5.197, 1.611, -10.473], [3.69, 4.128, -10.473], [2.787, 1.792, -9.64], [1.144, 4.282, -9.519], [5.134, 6.575, -9.49], [4.618, 4.691, -8.844], [1.389, 2.579, -8.697], [4.225, 1.047, -8.692], [1.633, 6.201, -8.665], [4.795, 2.908, -8.011], [0.86, 0.738, -7.974], [3.169, 5.444, -7.8], [0.505, 5.434, -7.204], [2.141, 2.923, -6.968], [3.526, 0.704, -6.957], [4.355, 6.193, -6.24], [4.037, 2.59, -6.248], [1.969, 4.677, -6.218], [1.641, 1.048, -6.224], [3.874, 4.349, -5.486], [2.448, 6.539, -5.484], [5.492, 1.819, -5.258], [2.828, 1.818, -4.712], [1.204, 4.344, -4.491], [5.113, 6.548, -4.498], [1.357, 2.582, -3.738], [4.298, 1.05, -3.738], [4.627, 4.682, -3.738], [1.687, 6.214, -3.738], [0.873, 0.713, -2.982], [4.781, 2.919, -2.982], [3.157, 5.448, -2.76], [5.819, 5.448, -2.225], [3.536, 0.713, -2.003], [2.119, 2.919, -2.003], [4.349, 6.214, -1.246], [1.965, 4.682, -1.246], [1.635, 1.05, -1.246], [4.019, 2.582, -1.246], [3.865, 4.345, -0.489], [2.449, 6.551, -0.489], [5.49, 1.816, -0.267], [2.827, 1.816, 0.267], [1.203, 4.345, 0.489], [5.111, 6.551, 0.489], [1.357, 2.582, 1.246], [4.298, 1.05, 1.246], [4.627, 4.682, 1.246], [1.687, 6.214, 1.246], [0.873, 0.713, 2.003], [4.781, 2.919, 2.003], [3.157, 5.448, 2.225], [0.494, 5.448, 2.76], [3.536, 0.713, 2.982], [2.119, 2.919, 2.982], [4.349, 6.214, 3.738], [1.965, 4.682, 3.738], [1.635, 1.05, 3.738], [4.019, 2.582, 3.738], [3.863, 4.348, 4.498], [2.448, 6.552, 4.491], [5.489, 1.814, 4.712], [2.826, 1.813, 5.258], [1.204, 4.357, 5.485], [5.104, 6.547, 5.486], [1.352, 2.584, 6.224], [1.684, 6.219, 6.219], [4.281, 1.042, 6.248], [4.622, 4.703, 6.24], [4.793, 2.928, 6.958], [0.853, 0.709, 6.968], [3.148, 5.462, 7.204], [5.81, 5.452, 7.801], [2.135, 2.894, 7.975], [3.524, 0.725, 8.011], [2.021, 4.695, 8.666], [4.095, 2.585, 8.694], [1.606, 1.054, 8.697], [4.362, 6.205, 8.845], [3.846, 4.322, 9.491], [2.511, 6.615, 9.521], [0.208, 1.841, 9.641], [5.29, 6.769, 10.474], [3.124, 2.022, 10.476], [1.539, 4.446, 10.524], [4.735, 1.301, 11.397], [1.638, 6.186, 11.42], [3.161, 3.754, 11.438], [1.942, 1.248, 12.055], [0.35, 3.664, 12.056], [4.152, 6.081, 12.082], [0.158, 0.102, 13.703], [2.362, 4.944, 13.717], [3.916, 2.518, 13.718], [1.266, 2.53, 14.098], [5.039, 4.943, 14.109], [2.826, 0.114, 14.109], [4.132, 0.945, 15.838], [1.018, 5.788, 15.836], [2.572, 3.364, 15.832], [1.45, 0.935, 16.192], [3.667, 5.779, 16.195], [5.223, 3.356, 16.194], [5.566, 6.999, 18.061], [1.794, 4.578, 18.058], [3.349, 2.155, 18.057], [0.673, 2.146, 18.416], [2.884, 6.989, 18.414], [4.444, 4.569, 18.42]]}}], "notes_on_the_results": {"notes": ["in cell 1 the two interfaces together hold much more O than the semiconductor's formula gives, as the search could add and remove atoms; a real contact with less O to draw on could have another barrier", "a negative interface energy may mean that the two crystals gain by reacting, or may come from where a free chemical potential was put in its range. The barrier is that of the arrangements found, and another search could give a different one", "the search could add or remove atoms at the chemical potentials given, as if from a reservoir, and the interface energy includes what that gained; had the two crystals been their only source, with pure elements left over, the same cells would give 1.39 J/m², or less if those elements reacted in turn"]}, "run_times": ["structure search with the learned potential PET-MAD (122 atoms): 666 s on 16 vCPUs (AMD EPYC).", "r²SCAN relaxation in our DFT code (122 atoms): 244 s on 16 vCPUs (AMD EPYC).", "r²SCAN single point in our DFT code (122 atoms): 359 s on 16 vCPUs (AMD EPYC)."]}